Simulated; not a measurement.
{"formula": "Ba2AgF8", "space_group": "Immm", "property": "electric field gradients and quadrupole couplings", "method": {"name": "r²SCAN", "program": "dft", "known_error": "In our tests on 74 crystals, none a known magnet or with a U, 83 quadrupole couplings lay typically 10% from the measured ones, but small ones can be far off, and in four salts with nearly degenerate d orbitals Fe's Mössbauer splittings were mostly 1.6 to 3 times too large."}, "notes": ["The gradients are for atoms at rest. Vzz is the tensor's principal value of largest size. A coupling is the size of eQVzz/h, for the isotope's tabulated quadrupole moment Q (Stone, IAEA, INDC(NDS)-0833, 2021). A site's number counts its element's sites in the structure's order.", "The gradients are those of the magnetic state, whose order, uneven filling of the orbitals or slight distortion can give a site a gradient or an asymmetry that the structure's symmetry forbids. Where it makes a site's atoms differ, the largest is given. An NQR line leaves out the hyperfine field of that order, which would split it.", "The remaining notes are on the crystal's structure and ground state.", "Where the moments lie on non-metals, the gap in r²SCAN can be far narrower than a hybrid functional's.", "r²SCAN can choose the wrong magnetic order, or give one to a crystal that really has none."], "caution": "The crystal's structure or ground state is in some doubt; see the notes after the results.", "structure": {"cell": {"a": 4.692, "b": 5.313, "c": 13.539}, "sites": [["Ag", "2a", 0, 0, 0], ["Ba", "4i", 0, 0, 0.3189], ["F", "4h", 0, 0.1891, 0.5], ["F", "4j", 0.5, 0, 0.2204], ["F", "8l", 0, 0.2412, 0.1072]], "relaxed_in": "r²SCAN", "starting_structure": "a calculated one from the Alexandria database"}, "values": {"sites": {"Ag": {"Vzz_1e21_V_per_m2": -17.8, "asymmetry": 0.38}, "Ba": {"Vzz_1e21_V_per_m2": 0.104, "asymmetry": 0.04, "Vzz_axis": "along b (towards a neighbouring F)", "isotope": "137Ba", "quadrupole_coupling_size_MHz": 0.591, "highest_NQR_line_MHz": 0.296}, "F1": {"Vzz_1e21_V_per_m2": 25.7, "asymmetry": 0.12}, "F2": {"Vzz_1e21_V_per_m2": -1.08, "asymmetry": 0.79}, "F3": {"Vzz_1e21_V_per_m2": 21.4, "asymmetry": 0.1}}}, "ground_state": {"method": "r²SCAN", "program": "dft", "energy_above_hull_meV_per_atom": 40, "magnetic_order": "antiferromagnetic"}, "notes_on_the_results": {"notes": ["The remaining notes are on the crystal's structure and ground state.", "Started from a learned potential's guess instead, DFT relaxes the crystal into another form, with space group C2/m and 15.28 Å³ per atom, which is 29 meV per atom lower, and which the energy above the hull doesn't count."]}, "run_times": {"this_property": ["r²SCAN single point with electric field gradients (22 atoms, 120 k-points, spin-polarised): 21 s on 16 vCPUs (AMD EPYC)."]}}